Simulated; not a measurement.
{"formula": "RhPd4", "space_group": "R-3m", "property": "relaxed structure and formation energy", "method": {"name": "r²SCAN", "program": "dft", "known_error": "On alloys and other crystals with few anions or none in our tests, it missed measured formation enthalpies by 0.05 eV per atom and volumes by 1.5% on average. Its competing phases and elements may have used any of our builds. Put on one zero, their energies agreed within 0.13 meV per atom in nine of ten, but about one magnetic run in fifty ended in another state."}, "notes": ["A learned potential took the relaxation's first steps, and DFT finished it. No distortion of lower symmetry was looked for, except any that an order of spins or orbitals brings, so the crystal may be unstable against one.", "The hull is built from a list of measured and predicted phases of these elements, in the same method. Most of those were relaxed by a learned potential and then loosely by DFT, which in a few left the potential's cell as it was.", "In our tests the cohesive energies of 22 transition metals missed by 0.4 eV per atom on average, and a compound carries its elements' errors in proportion.", "The states at the Fermi level are averaged over about 0.1 eV.", "A label such as Pd1 counts that element's sites, in the structure's order.", "The formation energy is relative to fcc Rh and fcc Pd (ferromagnetic in r²SCAN, unlike the real metal; the moments lower that metal by about 10 meV per Pd atom).", "Our list of phases has no other structure of this formula, so none was compared.", "The calculation leaves out spin–orbit coupling, which is strong on Rh, and can change or remove the moments, and with them the order and any gap.", "r²SCAN can give a metal moments that are too large, or that the real one lacks, and can choose the wrong order."], "values": {"formation_energy_eV_per_atom": 0.028, "energy_above_hull_meV_per_atom": 28, "cohesive_energy_eV_per_atom": 4.34, "band_gap_eV": 0.0, "states_at_fermi_level_per_eV_per_atom": 1.07, "unenhanced_sommerfeld_coefficient_mJ_per_K2_per_mol_of_atoms": 2.51, "density_g_per_cm3": 11.87, "volume_Å3_per_atom": 14.78, "magnetic_order": "ferromagnetic", "kind_of_order_is_decided_in_this_method": true, "net_moment_μB_per_formula_unit": 2.99, "dimensions_of_bonding": 3, "is_polar": false, "nearest_neighbours_Å": {"Rh–Pd": 2.72, "Pd–Pd": 2.75}, "neighbours": {"Rh": "6 Pd at 2.72 Å and 6 Rh at 2.75 Å [cuboctahedron]", "Pd1": "12 Pd (6 at 2.75 and 6 at 2.78 Å) [cuboctahedron]", "Pd2": "3 Rh at 2.72 Å and 9 Pd (6 at 2.75 and 3 at 2.78 Å) [cuboctahedron]"}, "lowest_mixture_of_other_formulas": [{"formula": "Pd", "share_of_atoms": 0.8}, {"formula": "Rh", "share_of_atoms": 0.2}], "energy_above_that_mixture_meV_per_atom": 28}, "structure": {"cell": {"a": 2.751, "c": 33.843}, "sites": [["Rh", "3a", 0, 0, 0], ["Pd", "6c", 0, 0, 0.2005], ["Pd", "6c", 0, 0, 0.3987]], "relaxed_in": "r²SCAN", "before_relaxation": {"source": "a calculated one from the Alexandria database", "space_group": "R-3m", "cell": {"a": 2.777, "c": 33.947}, "sites": [["Rh", "3a", 0, 0, 0], ["Pd", "6c", 0, 0, 0.2005], ["Pd", "6c", 0, 0, 0.3986]]}}, "notes_on_the_results": {"notes": ["The relaxed crystal is itself among the listed phases, one from Alexandria."]}, "run_times": {"relaxation_and_ground_state": ["The learned potential PET-MAD, first guess at the structure, which DFT may not use (5 atoms): 13 s on 4 vCPUs (Intel Xeon).", "r²SCAN single point, 13 runs: from 5 s (5 atoms, 169 k-points, spin-polarised) to 55 s (10 atoms, 392 k-points, spin-polarised, light settings) on 4 vCPUs, summing to 4.7 min.", "r²SCAN single point, 5 runs (spin-polarised): from 7 s (5 atoms, 1,568 k-points) to 52 s (20 atoms, 400 k-points, light settings) on 16 vCPUs, summing to 96 s.", "r²SCAN relaxation, 3 runs (spin-polarised): from 21 s (10 atoms, 361 k-points, 4 steps) to 29 s (5 atoms, 675 k-points, 5 steps) on 4 vCPUs, summing to 77 s.", "r²SCAN single point with band energies (5 atoms, 1,568 k-points, bands at 315 k-points, spin-polarised): 13 s on 16 vCPUs (Intel Xeon).", "Together these used 54 vCPU-minutes."]}}